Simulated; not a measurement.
{"formula": "C8H8AgN3O3", "space_group": "P-1", "property": "spin–orbit splittings at the band edges", "method": {"name": "r²SCAN with spin–orbit coupling", "program": "dft", "known_error": "In our tests on 11 semiconductors with no atom heavier than tellurium, r²SCAN's split-off energies were typically 5% under the measured ones (in Carrier and Wei, arXiv:cond-mat/0403409), while its gaps are usually too narrow, and its spin splittings have had only one test against measurement (Sakano et al., arXiv:1205.3005)."}, "notes": ["The bands, and so the gap, were made self-consistent with spin–orbit coupling, with no atom moved.", "The crystal has an inversion, which with time reversal keeps every level twofold, so no band's spins are split.", "The remaining notes are on the crystal's structure and ground state.", "r²SCAN+rVV10 puts Cu's and Ag's filled d levels too high, so such a compound's gap is typically 0.6 to 1.1 eV too narrow, and can close."], "structure": {"cell": {"a": 6.691, "b": 8.008, "c": 9.38, "alpha": 70.16, "beta": 73.38, "gamma": 73.57}, "sites": [["Ag", "2i", 0.0315, 0.3492, 0.1977], ["C", "2i", 0.1851, 0.3068, 0.5006], ["C", "2i", 0.2336, 0.0723, 0.9868], ["C", "2i", 0.2343, 0.908, 0.1036], ["C", "2i", 0.3149, 0.0775, 0.8301], ["C", "2i", 0.3206, 0.3455, 0.588], ["C", "2i", 0.3178, 0.7519, 0.0572], ["C", "2i", 0.4066, 0.9196, 0.7834], ["C", "2i", 0.4039, 0.758, 0.8995], ["O", "2i", 0.0937, 0.1748, 0.568], ["O", "2i", 0.1847, 0.4084, 0.3656], ["O", "2i", 0.1986, 0.8123, 0.575], ["N", "2i", 0.1584, 0.2469, 0.9941], ["N", "2i", 0.1857, 0.3559, 0.8536], ["N", "2i", 0.2799, 0.257, 0.7528], ["H", "2i", 0.0946, 0.8225, 0.5137], ["H", "2i", 0.1661, 0.904, 0.224], ["H", "2i", 0.1773, 0.9347, 0.5829], ["H", "2i", 0.2906, 0.4907, 0.5729], ["H", "2i", 0.3153, 0.6223, 0.1447], ["H", "2i", 0.4882, 0.2985, 0.5376], ["H", "2i", 0.4741, 0.9228, 0.6632], ["H", "2i", 0.4692, 0.6324, 0.8676]], "relaxed_in": "r²SCAN+rVV10", "starting_structure": "a measured one from the Crystallography Open Database"}, "values": {"r²SCAN_gap_without_the_coupling_eV": 2.79, "r²SCAN_gap_with_the_coupling_eV": 2.77, "valence_top_at": "Γ", "conduction_bottom_at": "Γ", "valence_spin_splitting_meV": 0, "valence_spin_splitting_coefficient_α_eV_Å": 0, "conduction_spin_splitting_meV": 0, "conduction_spin_splitting_coefficient_α_eV_Å": 0}, "ground_state": {"method": "r²SCAN+rVV10", "program": "dft", "energy_above_hull_meV_per_atom": 258, "magnetic_order": "none"}, "notes_on_the_results": {"notes": ["Without the coupling, neither edge is a threefold level that lies clear of the other bands, so no split-off energy is given.", "The remaining notes are on the crystal's structure and ground state.", "Its volume ends 5% smaller than in the measured structure from which it began. The calculation leaves out thermal and zero-point expansion."]}, "run_times": {"this_property": ["r²SCAN single point, 2 runs (46 atoms): 7 s (24 k-points) and 20 s (100 k-points) on 16 vCPUs (AMD EPYC).", "r²SCAN single point with band energies, 2 runs (46 atoms, 24 k-points): 8 s (bands at 7 k-points) and 24 s (bands at 92 k-points) on 16 vCPUs (AMD EPYC).", "r²SCAN+SOC single point with band energies (46 atoms, 24 k-points, with a search for the band edges over many further k-points): 28 s on 16 vCPUs (AMD EPYC).", "Together these used 23 vCPU-minutes."]}}